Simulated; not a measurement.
{"formula": "Fe8Co2Ga", "space_group": "C2/m", "property": "orbital make-up of the electronic states", "method": {"name": "r²SCAN, with Löwdin's projections of the states", "program": "our DFT code", "known_error": "In our tests on 61 crystals, our DFT code and VASP agreed within 0.05 eV on a centre and 1 point on a share nine times in ten, but another choice of orbitals often changes a share by 10 to 60% of itself, and typically moves a centre by 0.1 eV, or by 0.3 for an early metal's d and 0.7 for a metal's p."}, "notes": ["Our DFT code projects the states on free atoms' orbitals, made orthogonal by Löwdin's method, and our own script averages over energy, so counts and shares are approximate.", "A shell's centre is the mean energy of the middle 80% of its filled states, over all its element's atoms, and its marks are the means around their 10% and 90% points. Its count includes its share of the bonds, so a formally empty shell has one too.", "Energies are from the Fermi level, and states are counted down to −12 eV, or −17 for Ga 4s and Ga 4p. A shell may have gaps between its marks, so its centre is a mean and needn't be a level. Weight in a distant band can pull a mark far out, and the centre too.", "Densities of states are of both spins, and are converged to about 5%, except beside narrow peaks and in dips. Those at the Fermi level are averaged over about 0.1 eV, so beside a steep edge they take in its tail.", "The rest of the states lies in shells that aren't named, such as most elements' outer s, or in no orbital, as between the atoms. Most metals' empty p shells aren't projected on, so their neighbours' counts and shares take in part of that weight.", "The remaining notes are on the crystal's structure and ground state.", "r²SCAN puts the magnetic metals Cr, Fe and Co too low in energy beside many of their compounds, so one that has been made can seem unstable, most of all where that element is among its competing phases.", "r²SCAN can give a metal moments that are too large, or that the real one lacks, and can choose the wrong order."], "structure": {"cell": {"a": 14.62, "b": 2.889, "c": 6.374, "beta": 105.85}, "sites": [["Fe", "4i", 0.0921, 0, 0.4491], ["Fe", "4i", 0.1817, 0, 0.9019], ["Fe", "4i", 0.3582, 0, 0.817], ["Fe", "4i", 0.4541, 0, 0.2804], ["Co", "4i", 0.2729, 0, 0.3661], ["Ga", "2a", 0, 0, 0]], "relaxed_in": "r²SCAN", "starting_structure": "a calculated one from the Alexandria database"}, "values": {"filled_shells": {"Fe 3d": {"electrons_per_atom": 6.8, "centre_eV": -2.65, "lower_mark_eV": -4.7, "upper_mark_eV": -0.9}, "Co 3d": {"electrons_per_atom": 7.7, "centre_eV": -2.89, "lower_mark_eV": -4.9, "upper_mark_eV": -1.3}, "Ga 4s": {"electrons_per_atom": 1.3, "centre_eV": -7.67, "lower_mark_eV": -10.2, "upper_mark_eV": -2.9}, "Ga 4p": {"electrons_per_atom": 2.8, "centre_eV": -4.05, "lower_mark_eV": -7.5, "upper_mark_eV": -1.2}}, "states_at_the_fermi_level_per_eV_per_atom": 0.45, "mean_states_per_eV_per_atom_in_ranges_from_the_fermi_level": {"−1.5 to 0 eV": 0.92, "−0.3 to 0 eV": 0.41, "0 to 0.3 eV": 0.48, "0 to 1.5 eV": 0.67}, "shares_at_the_fermi_level_percent": {"Fe 3d": 68, "Co 3d": 11, "Ga 4p": 4, "Ga 4s": 1, "the rest": 16}, "states_at_the_fermi_level_per_eV_per_atom_of_its_element": {"Fe 3d": 0.42, "Co 3d": 0.27, "Ga 4s": 0.054, "Ga 4p": 0.21}}, "ground_state": {"method": "r²SCAN", "program": "our DFT code", "energy_above_hull_meV_per_atom": 45, "magnetic_order": "ferromagnetic"}, "notes_on_the_results": {"notes": ["Within 1.5 eV of the Fermi level the density of states, per eV and atom and averaged over about 0.1 eV, is highest (1.67) at the lower end of that range. Within 1.5 eV of the Fermi level it is lowest (0.39) at −0.10 eV."]}, "run_times": {"this_property": ["Our DFT code, r²SCAN single point with density of states (11 atoms, 1,014 k-points, 5,819-point k-mesh for the density of states, spin-polarised): 4.6 min on 16 vCPUs (AMD EPYC)."]}}